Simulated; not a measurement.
{"formula": "Tl3Pm2ErTe6", "space_group": "C2/m", "property": "pair of antisites", "of": {"defect": "Er and Pm on each other's sites", "charge": 0}, "method": {"name": "r²SCAN+rVV10 supercell, relaxed in a fixed cell", "program": "our DFT code", "known_error": "It wasn't checked against measurement; in our tests larger cells changed it by up to 0.52 eV, and may change it by more where the two atoms aren't neighbours or leave their sites."}, "notes": ["Two nearby atoms of unlike elements, from among Er, Pm, Te and Tl, were exchanged in a supercell of 60 atoms that repeats every 13.1 Å, and all atoms were relaxed in the fixed cell.", "Only the neutral defect was calculated, though in a crystal with a gap a charged one may cost less.", "An element's sites are numbered in the order in which the structure lists them.", "The values leave out spin–orbit coupling.", "The remaining notes are on the crystal's structure and ground state.", "Pm and Er are calculated as trivalent, with their 4f electrons held in the core, so those moments and levels are left out. Their PAW files are pslibrary's, regenerated with an added f projector that was set by agreement with VASP.", "Without spin–orbit coupling, a narrow gap in r²SCAN+rVV10 of a compound of Sb, Te, Hg or Tl can be too wide as well as too narrow.", "With spin–orbit coupling a gap in r²SCAN+rVV10 is usually too narrow, so it needn't be nearer the real one than the gap without.", "The ground state's values with spin–orbit coupling are our DFT code's without it, plus the changes that VASP finds in r²SCAN, since our DFT code can't add it with our PAW files that hold 4f electrons in the core."], "caution": "The crystal's structure or ground state is in some doubt; see the notes after the results.", "structure": {"cell": {"a": 7.723, "b": 13.374, "c": 8.481, "beta": 107.66}, "sites": [["Tl", "2a", 0, 0, 0], ["Tl", "4g", 0, 0.3304, 0], ["Pm", "4h", 0, 0.1662, 0.5], ["Er", "2d", 0, 0.5, 0.5], ["Te", "4i", 0.2487, 0, 0.7207], ["Te", "8j", 0.235, 0.3375, 0.7179]], "relaxed_in": "r²SCAN+rVV10", "starting_structure": "a calculated one from the Alexandria database"}, "values": {"energy_to_exchange_two_nearby_atoms_eV": 0.0}, "ground_state": {"method": "r²SCAN+rVV10", "program": "our DFT code", "energy_above_hull_meV_per_atom": 2, "magnetic_order_without_4f_moments": "none"}, "notes_on_the_results": {"notes": ["The cheapest pair that stays exchanged is Er–Pm (4.46 Å), whose exchange takes 0.00 eV.", "The mean distance to the atoms that were nearest to each site goes from 3.07 to 3.15 Å with Pm on Er's site (6 Te) and from 3.15 to 3.07 Å with Er on Pm's site (6 Te).", "The crystal's gap in r²SCAN+rVV10 is 0.71 eV, and the swap leaves no level deep in it, and no free electrons or holes.", "A learned potential (PET-OMat) gave DFT its first guesses, and found no other low minimum by pushing the atoms around this pair, leaving aside any in which it goes back. Also relaxed: Te1–Tl1 (5.56 Å) from a pushed guess, 4.87 eV higher; Te1–Tl1 (5.82 Å) from a pushed guess, 5.00 eV higher; Te1–Tl2 (5.62 Å), 5.10 eV higher; Te1–Tl1 (5.82 Å) from its first guess, 5.41 eV higher; Te1–Tl1 (5.56 Å) from its first guess, 5.42 eV higher. Te2–Tl1 (3.42 Å), Te1–Tl2 (3.43 Å), Te1–Tl1 (3.47 Å), Te2–Tl2 (3.42 Å), Er–Te2 (3.07 Å), Pm–Te1 (3.15 Å), Pm–Te2 (3.15 Å), Er–Te1 (3.08 Å) and Te2–Tl1 (5.66 Å) don't count, since on relaxing one of the two atoms goes back to its own site. Further pairs were relaxed only with that potential, which puts Pm–Tl2 (4.79 Å), Pm–Tl1 (4.79 Å), Pm–Tl2 (4.78 Å) and 7 more higher, though it can misrank them, but can't rule out Er–Te1 (5.51 Å).", "The remaining notes are on the crystal's structure and ground state.", "The ground state's band edges weren't searched for again with spin–orbit coupling, so its gap with that may be too wide."]}, "run_times": {"this_property": ["The learned potential PET-OMat, relaxations of a supercell with an antisite pair, 2 runs (60 atoms): 63 s (15 defect positions) and 87 s (9 defect positions) on 16 vCPUs (AMD EPYC).", "Our DFT code, r²SCAN+rVV10 relaxation in a fixed cell, 18 runs (60 atoms, 6 k-points): from 45 s (4 steps) to 9.7 min (spin-polarised, 15 steps) on 16 vCPUs, summing to 72 min.", "Our DFT code, r²SCAN+rVV10 single point, 34 runs: from 17 s (12 atoms, 120 k-points) to 3.8 min (60 atoms, 6 k-points, spin-polarised) on 16 vCPUs, summing to 68 min.", "Our DFT code, r²SCAN+rVV10 single point (12 atoms, 30 k-points): 17 s on 4 vCPUs (Intel Xeon).", "Together these used 38 vCPU-hours.", "Its runs, timed or not, include those on the perfect crystal."]}}